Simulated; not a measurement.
{"formula": "Sn4SbSe7", "space_group": "Cm", "property": "orbital make-up of the electronic states", "method": {"name": "r²SCAN+rVV10, with Löwdin's projections of the states", "program": "our DFT code", "known_error": "In our tests on 61 crystals, our DFT code and VASP agreed within 0.05 eV on a centre and 1 point on a share nine times in ten, but another choice of orbitals often changes a share by 10 to 60% of itself, and typically moves a centre by 0.1 eV, or by 0.3 for an early metal's d and 0.7 for a metal's p."}, "notes": ["Our DFT code projects the states on free atoms' orbitals, made orthogonal by Löwdin's method, and our own script averages over energy, so counts and shares are approximate.", "A shell's centre is the mean energy of the middle 80% of its filled states, over all its element's atoms, and its marks are the means around their 10% and 90% points. Its count includes its share of the bonds, so a formally empty shell has one too.", "Energies are from the Fermi level, and states are counted down to −17 eV. A shell may have gaps between its marks, so its centre is a mean and needn't be a level. Weight in a distant band can pull a mark far out, and the centre too.", "Densities of states are of both spins, and are converged to about 5%, except beside narrow peaks and in dips. Those at the Fermi level are averaged over about 0.1 eV, so beside a steep edge they take in its tail.", "The rest of the states lies in shells that aren't named, such as most elements' outer s, or in no orbital, as between the atoms.", "These states are calculated without spin–orbit coupling, which would split Sb 5p, Se 4p and Sn 5p."], "values": {"filled_shells": {"Sn 5s": {"electrons_per_atom": 1.7, "centre_eV": -6.59, "lower_mark_eV": -10.7, "upper_mark_eV": -1.3}, "Sn 5p": {"electrons_per_atom": 1.9, "centre_eV": null, "lower_mark_eV": null, "upper_mark_eV": -1.9}, "Sb 5s": {"electrons_per_atom": 1.9, "centre_eV": -8.95, "lower_mark_eV": -13.3, "upper_mark_eV": -1.8}, "Sb 5p": {"electrons_per_atom": 2.5, "centre_eV": null, "lower_mark_eV": null, "upper_mark_eV": -2.0}, "Se 4p": {"electrons_per_atom": 4.5, "centre_eV": -3.14, "lower_mark_eV": -6.5, "upper_mark_eV": -1.3}}, "states_at_the_fermi_level_per_eV_per_atom": 0.29, "mean_states_per_eV_per_atom_in_ranges_from_the_fermi_level": {"−1.5 to 0 eV": 0.31, "−0.3 to 0 eV": 0.24, "0 to 0.3 eV": 0.34, "0 to 1.5 eV": 0.2}, "shares_at_the_fermi_level_percent": {"Se 4p": 57, "Sn 5s": 24, "Sn 5p": 6, "Sb 5p": 5, "Sb 5s": 3, "the rest": 6}, "states_at_the_fermi_level_per_eV_per_atom_of_its_element": {"Sn 5s": 0.21, "Sn 5p": 0.049, "Sb 5s": 0.1, "Sb 5p": 0.17, "Se 4p": 0.28}}, "structure": {"cell": {"a": 12.945, "b": 4.109, "c": 12.549, "beta": 104.38}, "sites": [["Sn", "2a", 0, 0, 0], ["Sn", "2a", 0.1109, 0, 0.4336], ["Sn", "2a", 0.3367, 0, 0.1902], ["Sn", "2a", 0.6714, 0, 0.8301], ["Sb", "2a", 0.8621, 0, 0.5622], ["Se", "2a", 0.0173, 0, 0.7934], ["Se", "2a", 0.2543, 0, 0.6376], ["Se", "2a", 0.3507, 0, 0.9676], ["Se", "2a", 0.4833, 0, 0.4808], ["Se", "2a", 0.6491, 0, 0.0457], ["Se", "2a", 0.725, 0, 0.3643], ["Se", "2a", 0.9886, 0, 0.2122]], "relaxed_in": "r²SCAN+rVV10", "starting_structure": "a calculated one from the Alexandria database"}, "ground_state": {"method": "r²SCAN+rVV10", "program": "our DFT code", "energy_above_hull_meV_per_atom": 39, "magnetic_order": "none"}, "notes_on_the_results": {"notes": ["Part of Sn 5p lies far down, among the s bands, which pull its lower mark down to −13.7 eV, and can pull its centre too, which comes out at −4.99 eV, so neither is given as a value.", "Part of Sb 5p lies far down, among the s bands, which pull its lower mark down to −11.8 eV, and can pull its centre too, which comes out at −4.76 eV, so neither is given as a value.", "Within 1.5 eV of the Fermi level the density of states, per eV and atom and averaged over about 0.1 eV, is highest (0.51) at the lower end of that range. Within 1.5 eV of the Fermi level it is lowest (0.031) at −0.50 eV."]}, "run_times": {"this_property": ["Our DFT code, r²SCAN+rVV10 single point with density of states (12 atoms, 243 k-points, 1,734-point k-mesh for the density of states): 4.5 min on 16 vCPUs (Intel Xeon)."]}}